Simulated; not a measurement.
{"step": "HCl* → Cl* + H*", "face": "Ni₂Al₃(10-11)", "about": "Part of a network of reactions for the thermal atomic layer deposition of Ni2Al3 on itself. The slab was cut from the crystal at rev-vdW-DF2's lattice (a = 4.023, c = 4.895 Å), and is 8.5 Å thick, with its lowest 56% of atoms held and Al outermost. In rev-vdW-DF2 it had the lowest surface energy of 27 endings of 9 low-index faces that aren't polar, each in its smallest cell, at chemical potentials midway between those of the film's equilibria with its two neighbouring solids. In rev-vdW-DF2's tests of this slab with Cl, CO and an adatom, a finer k-mesh than the energies' moved an energy of adsorption by up to 0.01 eV (0.9%), a wider cell (where the site was the same) by 0.01 eV (0.9%), and more held layers by 0.04 eV (2.9%), where the percentages are of those energies' mean size.", "method": "Plane-wave PAW DFT in our DFT code. rev-vdW-DF2 made the structures and vibrations, from starts that learned potentials proposed, and r²SCAN+rVV10, optB88-vdW and RPBE are single points on those structures. optB88-vdW is close kin to rev-vdW-DF2, so their agreement shows little, and RPBE has no dispersion, so it binds large fragments too weakly. A star marks what is adsorbed. Each fragment is alone in its cell on a clean face, where a film that grows is crowded and rough. Energies are electronic, with no zero-point energy unless they say so. The slab is Al60Ni30, with its lowest 50 atoms held, in a cell of 1.21 nm² by 25 Å, with a dipole correction. Its k-mesh is 2×2 shifted for structures and 3×3 for energies, which are extrapolated from a Gaussian smearing of 0.2 eV. Each energy had a search for lower electronic states. rev-vdW-DF2's also tested for a magnet, and the other methods have spin only where it found one. Wavenumbers are with the slab held still, so by the reduced mass the stretch of a bond to one of its atoms is too low, by up to about half where that atom is much the lighter. Reactants and products are each at their lowest found, and apart, from runs that aren't among those timed here. Free molecules and solids were relaxed in rev-vdW-DF2 too, in cells and meshes of their own, and each method has one cutoff for them and the slab. Atoms count as bonded within 1.22 times the sum of their covalent radii plus 0.1 Å, and hollows of different stacking aren't told apart.", "search": "The learned potential PET-MAD began 18 scans and 40 guesses with the bonds half made, and refined the lowest, which it also tried at 24 other places. Another learned potential climbed from 32 copies of the lowest tops. DFT tried 2 of the lowest paths, and a lower one may exist. Moves between sites and conformers are taken to be faster than the step. One calculator jumped between all these structures, which is the likely cause of any warning on its trajectory's energy.", "known_errors": ["Against 15 barriers of small molecules on Ru, Rh, Ir and NiAl, derived from measurements (three are those of functionals that match molecular beams, one of them RPBE), the mean absolute error was 0.41 eV (46% of the mean size) in rev-vdW-DF2, 0.50 (55%) in r²SCAN+rVV10, 0.35 (39%) in optB88-vdW and 0.16 (18%) in RPBE. On average rev-vdW-DF2 put the 7 from the gas 0.56 eV (77%) too low, the 5 splittings on the surface 0.29 eV (31%) too low and the 3 recombinations 0.28 eV (22%) too high. In rev-vdW-DF2, 29 differences between them of over 0.2 eV (0.87 on average) were 58% off, and 86% had the right sign. So rev-vdW-DF2 missed our pass mark (0.2 eV and 25%, with differences under 50% off and 85% right in sign). RPBE met it. Trends between faces are barely tested. No measured case had a halogen, a precursor or a large ligand, or was on Mo or a silicide.", "A random 162 steps were searched again on PET-MAD alone, about three times as hard and from another seed. In rev-vdW-DF2 its top was over 0.1 eV lower (about 14% of a typical barrier) in 24, and that much higher in 11. Only 10 of the lower ones were converged saddles that lead to the products, and those were at most 0.5 eV lower.", "As a test of the program alone, VASP made r²SCAN+rVV10 single points on the same structures for 1099 steps of smaller fragments without spin. Its barriers differed from our DFT code's by a mean 0.004 eV (0.6% of their mean size), and by at most 0.03."], "outcome": "The top is a saddle that was converged on DFT's forces, with a negative curvature along its mode. DFT relaxations from its two sides gave the structures before and after it. Those could stop at 0.05 eV/Å, so either may be a shelf and no true minimum.", "top_above_the_reactants_eV": {"rev-vdW-DF2": 0.01, "r²SCAN+rVV10": 0.01, "optB88-vdW": 0.01, "RPBE": 0.05, "range": "0.04 eV, of values near zero (0.00 eV without RPBE)"}, "top_above_the_free_molecule_eV": {"rev-vdW-DF2": -0.27, "r²SCAN+rVV10": -0.28, "optB88-vdW": -0.27, "RPBE": 0.04, "range": "0.32 eV, 149% of their mean size (0.01 eV without RPBE)", "signs": "differ, but only by RPBE's"}, "reaction_energy_eV": {"rev-vdW-DF2": -2.22, "r²SCAN+rVV10": -2.38, "optB88-vdW": -2.33, "RPBE": -2.14, "range": "0.24 eV, 11% of their mean size (0.16 eV without RPBE)", "signs": "agree"}, "rates": {"about": "By transition-state theory, at kT/h over the highest in free energy of the top and the two sides, with no tunnelling, diffusion or count of equivalent paths. Where two fragments meet, a constant is per site, and is to be multiplied by both coverages. The adsorbate's atoms vibrate harmonically on a rigid slab, with imaginary modes and those under 50 cm⁻¹ raised to that, which understates the entropy of what is loosely bound.", "°C": [200, 300, 400], "forward": {"rev-vdW-DF2_zero_point_change_to_the_top_eV": -0.04, "rev-vdW-DF2_prefactor_over_the_top_at_300_°C_per_s": "9.8e+11", "log10_rate_constant_per_s": {"rev-vdW-DF2": [12.3, 12.2, 12.2], "r²SCAN+rVV10": [12.3, 12.2, 12.2], "optB88-vdW": [12.2, 12.2, 12.2], "RPBE": [11.9, 11.9, 11.9], "range": [0.4, 0.3, 0.3], "range_without_RPBE": [0.1, 0.0, 0.0]}}, "backward": {"rev-vdW-DF2_zero_point_change_to_the_top_eV": -0.04, "rev-vdW-DF2_prefactor_over_the_top_at_300_°C_per_s": "1.8e+13", "log10_rate_constant_per_s": {"rev-vdW-DF2": [-10.2, -6.0, -3.1], "r²SCAN+rVV10": [-11.8, -7.4, -4.3], "optB88-vdW": [-11.3, -7.0, -3.9], "RPBE": [-9.7, -5.6, -2.8], "range": [2.1, 1.8, 1.5], "range_without_RPBE": [1.6, 1.4, 1.2]}}, "from_the_gas": {"about": "Of an ideal gas that is trapped at every collision, and then either leaves or takes this step, on 15 sites a nm².", "collisions_per_site_and_s_at_10_Pa": [13000.0, 12000.0, 11000.0], "log10_chance_per_collision": {"rev-vdW-DF2": [0.0, -0.1, -0.2], "r²SCAN+rVV10": [0.0, -0.1, -0.1], "optB88-vdW": [0.0, -0.1, -0.1], "RPBE": [-2.1, -2.0, -1.9], "range": [2.1, 1.9, 1.8], "range_without_RPBE": [0.0, 0.0, 0.1]}}}, "in_rev-vdW-DF2": {"apart": {"HCl*": "no bond to the slab", "Cl*": "Cl to 2 Al", "H*": "H to 1 Al"}, "along_the_path": {"before": {"eV_against_the_top_on_the_structures_mesh": -0.01, "parting_Cl1–H2_Å": 1.33, "bonded": "no bond to the slab"}, "top": {"eV_against_the_top_on_the_structures_mesh": 0.0, "parting_Cl1–H2_Å": 1.39, "bonded": "Cl to 1 Al"}, "after": {"eV_against_the_top_on_the_structures_mesh": -1.69, "parting_Cl1–H2_Å": 3.68, "bonded": "Cl to 1 Al; H to 1 Al"}}, "at_the_top": {"bonds_to_the_slab_Å": {"Cl1–Al(s)": [2.67]}, "own_bonds_Å": {"Cl1–H2": 1.39}, "bader_charge_e": -0.25, "bader_charges_e": {"Cl1": -0.45, "H2": 0.2}, "work_function_eV": {"clean": 3.87, "with_it": 3.93}, "largest_move_of_a_slab_atom_Å": 0.1, "wavenumbers_cm-1": "90i 37 66 246 387 1590", "structure_Å": "Cl1 0.00 0.00 2.67; H2 -1.06 -0.67 2.08; Al(s) 0.21 -0.08 0.00"}}, "notes": ["No barrier was sought between the gas and its adsorbed state."], "run_times": ["a search for a fragment's poses with the learned potential PET-MAD (92 atoms): 167 s on 16 vCPUs (AMD EPYC).", "a search for a step's saddles with the learned potential PET-MAD (92 atoms): 1,052 s on 16 vCPUs (Intel Xeon).", "rev-vdW-DF2 search for a saddle and its ends in our DFT code, with the learned potential PET-MAD choosing the steps, 2 runs (92 atoms): 402 to 2,024 s each on 16 vCPUs (AMD EPYC, Intel Xeon).", "rev-vdW-DF2 relaxation of a slab in our DFT code (90 atoms): 31 s on 16 vCPUs (AMD EPYC).", "rev-vdW-DF2 single point on a slab in our DFT code, with a search for lower electronic states, 3 runs (90 to 92 atoms): 43 to 650 s each on 16 vCPUs (AMD EPYC, Intel Xeon).", "r²SCAN+rVV10 single point on a slab in our DFT code, with a search for lower electronic states, 2 runs (90 to 92 atoms): 105 to 135 s each on 16 vCPUs (AMD EPYC).", "optB88-vdW single point on a slab in our DFT code, with a search for lower electronic states, 2 runs (90 to 92 atoms): 32 to 133 s each on 16 vCPUs (AMD EPYC, Intel Xeon).", "RPBE single point on a slab in our DFT code, with a search for lower electronic states, 2 runs (90 to 92 atoms): 42 to 80 s each on 16 vCPUs (AMD EPYC, Intel Xeon).", "searches for saddles and their ends with a learned potential, and not DFT (92 atoms): 16 s on one shared H100.", "rev-vdW-DF2 force constants of an adsorbate by finite differences in our DFT code (92 atoms): 362 s on 16 vCPUs (Intel Xeon)."]}